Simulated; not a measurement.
{"formula": "PdSe2", "space_group": "Pbca", "property": "each d shell's own U and V, and the gap and moments with them", "method": {"name": "linear response for U and V in r²SCAN, starting from the crystal as relaxed in r²SCAN+rVV10", "program": "dft", "settings": {"element": "Pd"}, "run_in": "r²SCAN+U+V", "as_run": ["The DFT code calculated U and V by linear response in r²SCAN, without spin and with no atom moved, and repeated that until they were self-consistent."], "by_quantity": ["band gap: r²SCAN with its own U and V"], "in_general": "U, the repulsion within a d shell, and V, that with the ligands' p shells, come from their occupations' response to shifted levels, self-consistently in r²SCAN, on the ground state's structure and magnetic order. A U belongs to its functional and orbitals, here the 2+ ions'. Gaps missed measured ones by 0.4 eV on average in chlorides, bromides and chalcogenides, and 1 in oxides. MnF₂'s is over 3 eV too narrow. The DFT code calculates the states, their responses and each U and V. Our own scripts take means, gaps and orbitals' shares from its outputs, and the middle of any V that it gives only as a range.", "caveats": ["U and V are calculated, but the orbitals on which they act were chosen here partly for giving gaps nearer to some measured ones, perhaps including this crystal's."]}, "notes": ["The DFT code calculated U and V by linear response in r²SCAN, without spin and with no atom moved, and repeated that until they were self-consistent."], "structure": {"cell": {"a": 5.772, "b": 5.898, "c": 7.707}, "sites": [["Pd", "4a", 0, 0, 0], ["Se", "8c", 0.1116, 0.1186, 0.4063]], "relaxed_in": "r²SCAN+rVV10", "starting_structure": "a measured one from the Crystallography Open Database"}, "values": {"mean_U_by_linear_response_in_r²SCAN_in_eV": 7.21, "mean_V_to_the_ligands_by_linear_response_in_r²SCAN_in_eV": 0.39, "band_gap_by_r²SCAN+U+V_in_eV": 0.57, "band_gap_by_r²SCAN+U_with_its_own_U_and_no_V_in_eV": 0.44, "largest_moment_of_an_atom_by_r²SCAN+U+V_in_μB": 0}, "notes_on_the_results": {"notes": ["U: Pd 7.21 eV. V: Pd–Se 0.51 eV at 2.45 Å and 0.18 eV at 3.27 Å, with 0.48 eV at lengths between.", "Raising the d levels of one Pd atom drives electrons out of its shell at 0.190 per eV with the potential held, and at 0.0822 once the other electrons have responded. U is roughly the difference of those two rates' reciprocals.", "Occupations of the natural d orbitals, out of 1: Pd, 9.02 electrons, 0.97 × 4, 0.63 of each spin.", "Band gap: U and V give 0.57 eV, the same U alone gives 0.44 eV, and plain r²SCAN gives none.", "Within 0.3 eV of the k-mesh's band edges, the valence band is 70% Se p and 20% Pd d, and the conduction band 58% Se p and 32% Pd d. Here d is counted on the 2+ ions' orbitals."]}, "run_times": {"this_calculation": ["r²SCAN+U+V self-consistent Hubbard parameters by DFPT with ground states and bands (12 atoms, 2×2×2 k-mesh, 2-point q-mesh): 3.6 min on 32 vCPUs (Intel Xeon)."]}}